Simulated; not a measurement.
{"formula": "Ba2ZnB6O12", "space_group": "P-1", "property": "infrared spectrum", "method": {"name": "r²SCAN, from the harmonic vibrations at Γ and the Born charges", "program": "dft", "known_error": "In our tests of r²SCAN on 200 measured infrared and Raman lines of 41 crystals, half of the frequencies were within 1.6% and nine in ten within 7%, soft ones worst, but no intensity was compared with a measurement."}, "notes": ["By symmetry, the optical modes are 63Ag, seen in Raman spectra alone; and 60Au, seen in infrared spectra alone.", "Only a few kinds of bond are examined in naming a mode's motion, so it may also stretch others.", "The lines are at their harmonic, transverse frequencies. Stability away from Γ wasn't calculated. Intensities are areas, averaged over directions and for a mole of the formula as it's written. A relative one has the largest as 100, and is null where symmetry forbids the line. Only the main shares of the kinetic energy are given.", "The remaining notes are on the crystal's structure and ground state.", "The gap in r²SCAN is typically 20 to 30% too narrow, by our tests."], "caution": "Some of these results are doubtful; see the notes after them.", "structure": {"cell": {"a": 7.163, "b": 7.203, "c": 11.794, "alpha": 96.45, "beta": 94.33, "gamma": 119.74}, "sites": [["Ba", "2i", 0.1544, 0.3182, 0.4467], ["Ba", "2i", 0.2364, 0.4192, 0.7915], ["Zn", "2i", 0.3927, 0.8626, 0.086], ["B", "2i", 0.1226, 0.0488, 0.132], ["B", "2i", 0.1338, 0.8232, 0.8811], ["B", "2i", 0.2498, 0.4292, 0.1238], ["B", "2i", 0.2501, 0.9204, 0.3753], ["B", "2i", 0.3615, 0.8275, 0.6299], ["B", "2i", 0.4957, 0.2167, 0.6308], ["O", "2i", 0.0387, 0.3879, 0.1279], ["O", "2i", 0.0537, 0.8904, 0.3813], ["O", "2i", 0.0888, 0.9861, 0.8679], ["O", "2i", 0.1477, 0.8778, 0.1267], ["O", "2i", 0.1948, 0.6301, 0.6276], ["O", "2i", 0.2894, 0.2601, 0.1345], ["O", "2i", 0.2943, 0.7512, 0.3713], ["O", "2i", 0.3303, 0.0062, 0.6373], ["O", "2i", 0.3374, 0.86, 0.9054], ["O", "2i", 0.4127, 0.6174, 0.1072], ["O", "2i", 0.4266, 0.1296, 0.3756], ["O", "2i", 0.4612, 0.3799, 0.6265]], "relaxed_in": "r²SCAN", "starting_structure": "a measured one from the Crystallography Open Database"}, "values": {"infrared_active_lines": 60, "strongest_line_cm-1": 1405, "its_intensity_km_per_mol": 2739, "total_intensity_km_per_mol": 16331, "highest_polar_longitudinal_frequency_cm-1": 1532, "lines": [{"frequency_cm-1": 44, "symmetry": "Au", "relative_intensity": 0, "raman_active": false, "kinetic_energy": "Ba 40%, O 36%"}, {"frequency_cm-1": 45, "symmetry": "Ag", "relative_intensity": null, "raman_active": true, "kinetic_energy": "Ba 45%, O 34%"}, {"frequency_cm-1": 49, "symmetry": "Au", "relative_intensity": 0, "raman_active": false, "kinetic_energy": "Ba 44%, O 32%"}, {"frequency_cm-1": 50, "symmetry": "Ag", "relative_intensity": null, "raman_active": true, "kinetic_energy": "Ba 44%, O 30%, Zn 17%"}, {"frequency_cm-1": 73, "symmetry": "Ag", "relative_intensity": null, "raman_active": true, "kinetic_energy": "Ba 86%"}, {"frequency_cm-1": 75, "symmetry": "Au", "relative_intensity": 0, "raman_active": false, "kinetic_energy": "O 33%, Ba 32%, Zn 24%"}, {"frequency_cm-1": 82, "symmetry": "Ag", "relative_intensity": null, "raman_active": true, "kinetic_energy": "Ba 41%, Zn 27%, O 25%"}, {"frequency_cm-1": 95, "symmetry": "Ag", "relative_intensity": null, "raman_active": true, "kinetic_energy": "Ba 46%, O 33%"}, {"frequency_cm-1": 97, "symmetry": "Au", "relative_intensity": 0, "raman_active": false, "kinetic_energy": "Ba 66%, O 19%"}, {"frequency_cm-1": 98, "symmetry": "Ag", "relative_intensity": null, "raman_active": true, "kinetic_energy": "Ba 51%, O 33%"}, {"frequency_cm-1": 103, "symmetry": "Ag", "relative_intensity": null, "raman_active": true, "kinetic_energy": "Ba 72%, O 20%"}, {"frequency_cm-1": 104, "symmetry": "Au", "relative_intensity": 0, "raman_active": false, "kinetic_energy": "Ba 40%, O 34%, Zn 18%"}, {"frequency_cm-1": 107, "symmetry": "Ag", "relative_intensity": null, "raman_active": true, "kinetic_energy": "Ba 51%, O 42%"}, {"frequency_cm-1": 107, "symmetry": "Au", "relative_intensity": 1, "raman_active": false, "kinetic_energy": "Ba 40%, O 30%, Zn 21%"}, {"frequency_cm-1": 113, "symmetry": "Ag", "relative_intensity": null, "raman_active": true, "kinetic_energy": "Ba 45%, O 37%"}, {"frequency_cm-1": 119, "symmetry": "Ag", "relative_intensity": null, "raman_active": true, "kinetic_energy": "O 67%, Ba 17%, B 15%"}, {"frequency_cm-1": 119, "symmetry": "Au", "relative_intensity": 0, "raman_active": false, "kinetic_energy": "Ba 57%, O 29%"}, {"frequency_cm-1": 123, "symmetry": "Au", "relative_intensity": 2, "raman_active": false, "kinetic_energy": "O 68%, Ba 20%"}, {"frequency_cm-1": 123, "symmetry": "Ag", "relative_intensity": null, "raman_active": true, "kinetic_energy": "O 68%, B 16%, Ba 16%"}, {"frequency_cm-1": 127, "symmetry": "Ag", "relative_intensity": null, "raman_active": true, "kinetic_energy": "O 70%, B 17%"}, {"frequency_cm-1": 130, "symmetry": "Au", "relative_intensity": 3, "raman_active": false, "kinetic_energy": "O 63%, Ba 22%"}, {"frequency_cm-1": 133, "symmetry": "Ag", "relative_intensity": null, "raman_active": true, "kinetic_energy": "O 66%"}, {"frequency_cm-1": 134, "symmetry": "Au", "relative_intensity": 3, "raman_active": false, "kinetic_energy": "O 65%, Ba 22%"}, {"frequency_cm-1": 136, "symmetry": "Au", "relative_intensity": 4, "raman_active": false, "kinetic_energy": "O 59%, Ba 28%"}, {"frequency_cm-1": 138, "symmetry": "Ag", "relative_intensity": null, "raman_active": true, "kinetic_energy": "O 59%, Ba 16%"}, {"frequency_cm-1": 145, "symmetry": "Ag", "relative_intensity": null, "raman_active": true, "kinetic_energy": "O 44%, Zn 34%"}, {"frequency_cm-1": 147, "symmetry": "Au", "relative_intensity": 0, "raman_active": false, "kinetic_energy": "O 69%"}, {"frequency_cm-1": 148, "symmetry": "Au", "relative_intensity": 5, "raman_active": false, "kinetic_energy": "O 68%, Ba 18%"}, {"frequency_cm-1": 148, "symmetry": "Ag", "relative_intensity": null, "raman_active": true, "kinetic_energy": "O 72%, B 16%"}, {"frequency_cm-1": 150, "symmetry": "Ag", "relative_intensity": null, "raman_active": true, "kinetic_energy": "O 66%, B 16%"}, {"frequency_cm-1": 160, "symmetry": "Au", "relative_intensity": 1, "raman_active": false, "kinetic_energy": "O 84%", "motion": "bends B₃O₆ groups"}, {"frequency_cm-1": 169, "symmetry": "Ag", "relative_intensity": null, "raman_active": true, "kinetic_energy": "O 84%", "motion": "turns B₃O₆ groups"}, {"frequency_cm-1": 177, "symmetry": "Au", "relative_intensity": 0, "raman_active": false, "kinetic_energy": "O 92%", "motion": "bends B₃O₆ groups"}, {"frequency_cm-1": 181, "symmetry": "Ag", "relative_intensity": null, "raman_active": true, "kinetic_energy": "O 85%", "motion": "bends B₃O₆ groups"}, {"frequency_cm-1": 191, "symmetry": "Ag", "relative_intensity": null, "raman_active": true, "kinetic_energy": "O 79%, Zn 17%", "motion": "bends B₃O₆ groups"}, {"frequency_cm-1": 192, "symmetry": "Au", "relative_intensity": 2, "raman_active": false, "kinetic_energy": "O 89%"}, {"frequency_cm-1": 202, "symmetry": "Au", "relative_intensity": 2, "raman_active": false, "kinetic_energy": "O 87%"}, {"frequency_cm-1": 211, "symmetry": "Au", "relative_intensity": 0, "raman_active": false, "kinetic_energy": "O 83%", "motion": "turns B₃O₆ groups"}, {"frequency_cm-1": 214, "symmetry": "Au", "relative_intensity": 1, "raman_active": false, "kinetic_energy": "O 87%", "motion": "turns B₃O₆ groups"}, {"frequency_cm-1": 224, "symmetry": "Ag", "relative_intensity": null, "raman_active": true, "kinetic_energy": "O 91%", "motion": "bends B₃O₆ groups"}, {"frequency_cm-1": 228, "symmetry": "Au", "relative_intensity": 4, "raman_active": false, "kinetic_energy": "Zn 46%, O 43%"}, {"frequency_cm-1": 232, "symmetry": "Ag", "relative_intensity": null, "raman_active": true, "kinetic_energy": "O 91%", "motion": "bends B₃O₆ groups"}, {"frequency_cm-1": 240, "symmetry": "Ag", "relative_intensity": null, "raman_active": true, "kinetic_energy": "O 53%, Zn 37%"}, {"frequency_cm-1": 243, "symmetry": "Au", "relative_intensity": 12, "raman_active": false, "kinetic_energy": "O 80%"}, {"frequency_cm-1": 254, "symmetry": "Ag", "relative_intensity": null, "raman_active": true, "kinetic_energy": "O 50%, Zn 40%"}, {"frequency_cm-1": 258, "symmetry": "Au", "relative_intensity": 4, "raman_active": false, "kinetic_energy": "O 52%, Zn 38%"}, {"frequency_cm-1": 286, "symmetry": "Ag", "relative_intensity": null, "raman_active": true, "kinetic_energy": "O 77%", "motion": "turns B₃O₆ groups"}, {"frequency_cm-1": 292, "symmetry": "Au", "relative_intensity": 0, "raman_active": false, "kinetic_energy": "O 83%"}, {"frequency_cm-1": 296, "symmetry": "Ag", "relative_intensity": null, "raman_active": true, "kinetic_energy": "O 88%", "motion": "bends B₃O₆ groups"}, {"frequency_cm-1": 315, "symmetry": "Ag", "relative_intensity": null, "raman_active": true, "kinetic_energy": "O 89%"}, {"frequency_cm-1": 324, "symmetry": "Au", "relative_intensity": 0, "raman_active": false, "kinetic_energy": "O 82%, B 16%", "motion": "turns B₃O₆ groups"}, {"frequency_cm-1": 391, "symmetry": "Au", "relative_intensity": 3, "raman_active": false, "kinetic_energy": "O 98%", "motion": "bends B₃O₆ groups"}, {"frequency_cm-1": 393, "symmetry": "Au", "relative_intensity": 3, "raman_active": false, "kinetic_energy": "O 98%", "motion": "bends B₃O₆ groups"}, {"frequency_cm-1": 394, "symmetry": "Ag", "relative_intensity": null, "raman_active": true, "kinetic_energy": "O 98%", "motion": "bends B₃O₆ groups"}, {"frequency_cm-1": 396, "symmetry": "Ag", "relative_intensity": null, "raman_active": true, "kinetic_energy": "O 98%", "motion": "bends B₃O₆ groups"}, {"frequency_cm-1": 446, "symmetry": "Ag", "relative_intensity": null, "raman_active": true, "kinetic_energy": "O 90%", "motion": "bends B₃O₆ groups"}, {"frequency_cm-1": 452, "symmetry": "Au", "relative_intensity": 2, "raman_active": false, "kinetic_energy": "O 90%", "motion": "bends B₃O₆ groups"}, {"frequency_cm-1": 458, "symmetry": "Au", "relative_intensity": 2, "raman_active": false, "kinetic_energy": "O 87%", "motion": "bends B₃O₆ groups"}, {"frequency_cm-1": 459, "symmetry": "Ag", "relative_intensity": null, "raman_active": true, "kinetic_energy": "O 88%", "motion": "bends B₃O₆ groups"}, {"frequency_cm-1": 480, "symmetry": "Ag", "relative_intensity": null, "raman_active": true, "kinetic_energy": "O 79%, B 21%", "motion": "bends B₃O₆ groups"}, {"frequency_cm-1": 480, "symmetry": "Ag", "relative_intensity": null, "raman_active": true, "kinetic_energy": "O 79%, B 21%", "motion": "bends B₃O₆ groups"}, {"frequency_cm-1": 482, "symmetry": "Au", "relative_intensity": 0, "raman_active": false, "kinetic_energy": "O 78%, B 21%", "motion": "bends B₃O₆ groups"}, {"frequency_cm-1": 484, "symmetry": "Au", "relative_intensity": 0, "raman_active": false, "kinetic_energy": "O 79%, B 21%", "motion": "bends B₃O₆ groups"}, {"frequency_cm-1": 542, "symmetry": "Au", "relative_intensity": 2, "raman_active": false, "kinetic_energy": "O 79%", "motion": "bends B₃O₆ groups"}, {"frequency_cm-1": 553, "symmetry": "Ag", "relative_intensity": null, "raman_active": true, "kinetic_energy": "O 80%", "motion": "bends B₃O₆ groups"}, {"frequency_cm-1": 573, "symmetry": "Au", "relative_intensity": 3, "raman_active": false, "kinetic_energy": "O 79%", "motion": "bends B₃O₆ groups"}, {"frequency_cm-1": 574, "symmetry": "Ag", "relative_intensity": null, "raman_active": true, "kinetic_energy": "O 79%", "motion": "bends B₃O₆ groups"}, {"frequency_cm-1": 603, "symmetry": "Ag", "relative_intensity": null, "raman_active": true, "kinetic_energy": "O 68%, B 32%", "motion": "bends B₃O₆ groups"}, {"frequency_cm-1": 608, "symmetry": "Au", "relative_intensity": 0, "raman_active": false, "kinetic_energy": "O 71%, B 29%", "motion": "bends B₃O₆ groups"}, {"frequency_cm-1": 612, "symmetry": "Au", "relative_intensity": 0, "raman_active": false, "kinetic_energy": "O 71%, B 29%", "motion": "bends B₃O₆ groups"}, {"frequency_cm-1": 613, "symmetry": "Ag", "relative_intensity": null, "raman_active": true, "kinetic_energy": "O 72%, B 28%", "motion": "bends B₃O₆ groups"}, {"frequency_cm-1": 632, "symmetry": "Ag", "relative_intensity": null, "raman_active": true, "kinetic_energy": "O 74%, B 26%", "motion": "bends B₃O₆ groups"}, {"frequency_cm-1": 636, "symmetry": "Au", "relative_intensity": 0, "raman_active": false, "kinetic_energy": "O 72%, B 28%", "motion": "bends B₃O₆ groups"}, {"frequency_cm-1": 658, "symmetry": "Ag", "relative_intensity": null, "raman_active": true, "kinetic_energy": "B 85%", "motion": "bends B₃O₆ groups"}, {"frequency_cm-1": 662, "symmetry": "Au", "relative_intensity": 2, "raman_active": false, "kinetic_energy": "B 85%", "motion": "bends B₃O₆ groups"}, {"frequency_cm-1": 668, "symmetry": "Ag", "relative_intensity": null, "raman_active": true, "kinetic_energy": "B 86%", "motion": "bends B₃O₆ groups"}, {"frequency_cm-1": 674, "symmetry": "Au", "relative_intensity": 0, "raman_active": false, "kinetic_energy": "B 82%, O 18%", "motion": "bends B₃O₆ groups"}, {"frequency_cm-1": 684, "symmetry": "Ag", "relative_intensity": null, "raman_active": true, "kinetic_energy": "B 83%, O 17%", "motion": "bends B₃O₆ groups"}, {"frequency_cm-1": 689, "symmetry": "Ag", "relative_intensity": null, "raman_active": true, "kinetic_energy": "B 85%, O 15%", "motion": "bends B₃O₆ groups"}, {"frequency_cm-1": 696, "symmetry": "Au", "relative_intensity": 24, "raman_active": false, "kinetic_energy": "B 69%, O 31%", "motion": "bends B₃O₆ groups"}, {"frequency_cm-1": 700, "symmetry": "Au", "relative_intensity": 0, "raman_active": false, "kinetic_energy": "B 79%, O 21%", "motion": "bends B₃O₆ groups"}, {"frequency_cm-1": 704, "symmetry": "Au", "relative_intensity": 0, "raman_active": false, "kinetic_energy": "B 64%, O 36%", "motion": "bends B₃O₆ groups"}, {"frequency_cm-1": 708, "symmetry": "Ag", "relative_intensity": null, "raman_active": true, "kinetic_energy": "O 75%, B 25%", "motion": "bends B₃O₆ groups"}, {"frequency_cm-1": 709, "symmetry": "Au", "relative_intensity": 5, "raman_active": false, "kinetic_energy": "O 51%, B 49%", "motion": "bends B₃O₆ groups"}, {"frequency_cm-1": 737, "symmetry": "Ag", "relative_intensity": null, "raman_active": true, "kinetic_energy": "B 63%, O 37%", "motion": "bends B₃O₆ groups"}, {"frequency_cm-1": 738, "symmetry": "Au", "relative_intensity": 0, "raman_active": false, "kinetic_energy": "B 64%, O 35%", "motion": "bends B₃O₆ groups"}, {"frequency_cm-1": 757, "symmetry": "Ag", "relative_intensity": null, "raman_active": true, "kinetic_energy": "B 68%, O 32%", "motion": "bends B₃O₆ groups"}, {"frequency_cm-1": 775, "symmetry": "Au", "relative_intensity": 0, "raman_active": false, "kinetic_energy": "O 100%", "motion": "stretches B–O symmetrically"}, {"frequency_cm-1": 776, "symmetry": "Ag", "relative_intensity": null, "raman_active": true, "kinetic_energy": "O 99%"}, {"frequency_cm-1": 792, "symmetry": "Au", "relative_intensity": 0, "raman_active": false, "kinetic_energy": "O 96%", "motion": "stretches B–O symmetrically"}, {"frequency_cm-1": 793, "symmetry": "Ag", "relative_intensity": null, "raman_active": true, "kinetic_energy": "O 93%", "motion": "stretches B–O symmetrically"}, {"frequency_cm-1": 963, "symmetry": "Au", "relative_intensity": 2, "raman_active": false, "kinetic_energy": "O 85%", "motion": "stretches B–O"}, {"frequency_cm-1": 965, "symmetry": "Au", "relative_intensity": 2, "raman_active": false, "kinetic_energy": "O 86%", "motion": "stretches B–O"}, {"frequency_cm-1": 969, "symmetry": "Ag", "relative_intensity": null, "raman_active": true, "kinetic_energy": "O 86%", "motion": "stretches B–O"}, {"frequency_cm-1": 971, "symmetry": "Ag", "relative_intensity": null, "raman_active": true, "kinetic_energy": "O 86%", "motion": "stretches B–O"}, {"frequency_cm-1": 983, "symmetry": "Ag", "relative_intensity": null, "raman_active": true, "kinetic_energy": "O 86%", "motion": "stretches B–O"}, {"frequency_cm-1": 984, "symmetry": "Au", "relative_intensity": 3, "raman_active": false, "kinetic_energy": "O 87%", "motion": "stretches B–O"}, {"frequency_cm-1": 987, "symmetry": "Au", "relative_intensity": 3, "raman_active": false, "kinetic_energy": "O 87%", "motion": "stretches B–O"}, {"frequency_cm-1": 988, "symmetry": "Ag", "relative_intensity": null, "raman_active": true, "kinetic_energy": "O 88%", "motion": "stretches B–O"}, {"frequency_cm-1": 1120, "symmetry": "Ag", "relative_intensity": null, "raman_active": true, "kinetic_energy": "B 52%, O 48%", "motion": "stretches B–O antisymmetrically"}, {"frequency_cm-1": 1120, "symmetry": "Au", "relative_intensity": 0, "raman_active": false, "kinetic_energy": "B 52%, O 48%", "motion": "stretches B–O antisymmetrically"}, {"frequency_cm-1": 1159, "symmetry": "Au", "relative_intensity": 0, "raman_active": false, "kinetic_energy": "B 53%, O 47%", "motion": "stretches B–O antisymmetrically"}, {"frequency_cm-1": 1159, "symmetry": "Ag", "relative_intensity": null, "raman_active": true, "kinetic_energy": "B 53%, O 47%", "motion": "stretches B–O antisymmetrically"}, {"frequency_cm-1": 1231, "symmetry": "Ag", "relative_intensity": null, "raman_active": true, "kinetic_energy": "B 66%, O 34%", "motion": "stretches B–O"}, {"frequency_cm-1": 1232, "symmetry": "Ag", "relative_intensity": null, "raman_active": true, "kinetic_energy": "B 67%, O 33%", "motion": "stretches B–O"}, {"frequency_cm-1": 1252, "symmetry": "Au", "relative_intensity": 97, "raman_active": false, "kinetic_energy": "B 66%, O 34%", "motion": "stretches B–O"}, {"frequency_cm-1": 1256, "symmetry": "Au", "relative_intensity": 84, "raman_active": false, "kinetic_energy": "B 67%, O 33%", "motion": "stretches B–O"}, {"frequency_cm-1": 1261, "symmetry": "Ag", "relative_intensity": null, "raman_active": true, "kinetic_energy": "B 66%, O 34%", "motion": "stretches B–O"}, {"frequency_cm-1": 1276, "symmetry": "Au", "relative_intensity": 34, "raman_active": false, "kinetic_energy": "B 67%, O 33%", "motion": "stretches B–O"}, {"frequency_cm-1": 1299, "symmetry": "Au", "relative_intensity": 42, "raman_active": false, "kinetic_energy": "B 67%, O 33%", "motion": "stretches B–O"}, {"frequency_cm-1": 1306, "symmetry": "Ag", "relative_intensity": null, "raman_active": true, "kinetic_energy": "B 67%, O 33%", "motion": "stretches B–O"}, {"frequency_cm-1": 1366, "symmetry": "Au", "relative_intensity": 54, "raman_active": false, "kinetic_energy": "B 75%, O 25%", "motion": "stretches B–O"}, {"frequency_cm-1": 1376, "symmetry": "Ag", "relative_intensity": null, "raman_active": true, "kinetic_energy": "B 73%, O 27%", "motion": "stretches B–O"}, {"frequency_cm-1": 1405, "symmetry": "Au", "relative_intensity": 100, "raman_active": false, "kinetic_energy": "B 72%, O 28%", "motion": "stretches B–O"}, {"frequency_cm-1": 1408, "symmetry": "Au", "relative_intensity": 57, "raman_active": false, "kinetic_energy": "B 72%, O 28%", "motion": "stretches B–O"}, {"frequency_cm-1": 1411, "symmetry": "Au", "relative_intensity": 14, "raman_active": false, "kinetic_energy": "B 72%, O 28%", "motion": "stretches B–O"}, {"frequency_cm-1": 1413, "symmetry": "Ag", "relative_intensity": null, "raman_active": true, "kinetic_energy": "B 72%, O 28%", "motion": "stretches B–O"}, {"frequency_cm-1": 1418, "symmetry": "Ag", "relative_intensity": null, "raman_active": true, "kinetic_energy": "B 72%, O 28%", "motion": "stretches B–O"}, {"frequency_cm-1": 1421, "symmetry": "Ag", "relative_intensity": null, "raman_active": true, "kinetic_energy": "B 72%, O 28%", "motion": "stretches B–O"}, {"frequency_cm-1": 1506, "symmetry": "Au", "relative_intensity": 0, "raman_active": false, "kinetic_energy": "B 75%, O 25%", "motion": "stretches B–O"}, {"frequency_cm-1": 1519, "symmetry": "Ag", "relative_intensity": null, "raman_active": true, "kinetic_energy": "B 75%, O 25%", "motion": "stretches B–O"}, {"frequency_cm-1": 1520, "symmetry": "Au", "relative_intensity": 5, "raman_active": false, "kinetic_energy": "B 75%, O 25%", "motion": "stretches B–O"}, {"frequency_cm-1": 1532, "symmetry": "Ag", "relative_intensity": null, "raman_active": true, "kinetic_energy": "B 75%, O 25%", "motion": "stretches B–O"}]}, "ground_state": {"method": "r²SCAN", "program": "dft", "energy_above_hull_meV_per_atom": 11, "magnetic_order": "none"}, "notes_on_the_results": {"notes": ["The second strongest line, at 1252 cm⁻¹, is 97% as strong as the strongest, so a small error could make them change places.", "The Born charges, as means over directions and each element's atoms, are 2.68 for Ba, 2.09 for Zn, 2.11 for B and −1.67 for O. A line's dipole needn't follow from the mean Born charges, since their principal values run from 0.80 to 3.21 for B and from −2.69 to −0.63 for O."]}, "run_times": {"this_property": ["r²SCAN DFPT Γ-point phonons, permittivity and Born charges with their ground state (42 atoms, 24 k-points, further k-points of its own for the field's response): 2.4 min on 16 vCPUs (AMD EPYC)."]}}